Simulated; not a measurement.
{"formula": "GdIr4B4", "space_group": "P4_2/n", "property": "altermagnetism and spin splitting", "method": {"name": "r²SCAN", "program": "dft", "known_error": "Its classing of a given order agreed with a second analysis for all 137 antiferromagnets in our tests, so it is as sure as the calculated order and structure."}, "notes": ["These values belong to the calculated collinear order, which may well not be the real one, and another order would have others.", "The values leave out spin–orbit coupling.", "The remaining notes are on the crystal's structure and ground state.", "r²SCAN can choose the wrong magnetic order in a metal."], "caution": "The crystal's structure or ground state is in some doubt; see the notes after the results.", "structure": {"origin_choice": 2, "cell": {"a": 7.621, "c": 3.961}, "sites": [["Gd", "2a", 0.25, 0.25, 0.25], ["Ir", "8g", 0.0898, 0.6407, 0.1391], ["B", "8g", 0.0276, 0.9073, 0.1406]], "relaxed_in": "r²SCAN", "starting_structure": "a calculated one from the Materials Project"}, "values": {"is_altermagnet": false, "largest_spin_moment_within_a_sphere_μB": 7.01}, "ground_state": {"method": "r²SCAN", "program": "dft", "energy_above_hull_meV_per_atom": 0, "magnetic_order": "antiferromagnetic", "kind_of_order_is_decided_in_this_method": false}, "notes_on_the_results": {"notes": ["In the calculated order, spins are opposed in all of the Gd–Gd pairs at 3.96 Å and in half at 5.74 Å. The real crystal's pattern can be another.", "It isn't an altermagnet, since a translation takes one spin's atoms to the other's, which makes the two spins' bands the same at every k-point. None of the orders that were searched is one.", "The remaining notes are on the crystal's structure and ground state.", "The magnetic order is undecided, since the lowest states are too close to rank with confidence."]}}